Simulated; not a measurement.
{"formula": "Sc6RuP2", "space_group": "P-62m", "property": "a calculation that gave no result", "of": {"calculation": "magnetocrystalline anisotropy", "settings": {"functional": "r2SCAN", "self-consistent": false}}, "method": {"name": "magnetocrystalline anisotropy, for the crystal as relaxed in r²SCAN", "program": "dft"}, "caution": "The crystal's structure or ground state is in some doubt; see the notes after the results.", "structure": {"cell": {"a": 7.209, "c": 3.852}, "sites": [["Sc", "3f", 0.4119, 0, 0], ["Sc", "3g", 0.7483, 0, 0.5], ["Ru", "1a", 0, 0, 0], ["P", "2d", "1/3", "2/3", 0.5]], "relaxed_in": "r²SCAN", "starting_structure": "a calculated one from the Open Quantum Materials Database"}, "ground_state": {"method": "r²SCAN", "program": "dft", "energy_above_hull_meV_per_atom": 56, "magnetic_order": "ferromagnetic", "kind_of_order_is_decided_in_this_method": false}, "notes_on_the_results": {"notes": ["The anisotropy is not settled, since the spins' response to spin–orbit coupling could not be solved.", "The remaining notes are on the crystal's structure and ground state.", "The magnetic order is undecided, since the lowest states are too close to rank with confidence. DFT often gives a metal weak moments that the real one lacks, so this one's may not be real."]}, "run_times": {"this_calculation": ["r²SCAN single point with force-theorem magnetic anisotropy, stopped by an error, 2 runs (9 atoms, 250 k-points, spin-polarised): 43 to 71 s each on 16 vCPUs (AMD EPYC)."]}}